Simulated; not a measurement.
{"formula": "Sr3Tl5", "space_group": "Cmcm", "property": "electric field gradients and quadrupole couplings", "method": {"name": "r²SCAN", "program": "dft", "known_error": "In our tests on 74 crystals, 83 quadrupole couplings of various elements lay typically 10% from the measured ones, and within 25% four times in five, though small ones can be far off."}, "notes": ["The gradients are for atoms at rest. Vzz is the tensor's principal value of largest size. A coupling is the size of eQVzz/h, for the isotope's tabulated quadrupole moment Q (Stone, IAEA, INDC(NDS)-0833, 2021). A site's number counts its element's sites in the structure's order.", "Spin–orbit coupling is left out, which can move the gradients at and beside Tl. In our tests it moved some heavy elements' by next to nothing, and Bi's in Bi₂Se₃ by over half.", "We haven't compared a gradient at Tl1, Tl2 and Tl3 with measurement, so the known error doesn't cover it."], "caution": "Some of these results are doubtful; see the notes after them.", "structure": {"cell": {"a": 10.666, "b": 8.729, "c": 11.117}, "sites": [["Sr", "4c", 0, 0.1108, 0.25], ["Sr", "8e", 0.2917, 0, 0], ["Tl", "4c", 0, 0.497, 0.25], ["Tl", "8f", 0, 0.1949, 0.5456], ["Tl", "8g", 0.2029, 0.7718, 0.25]], "relaxed_in": "r²SCAN", "starting_structure": "a calculated one from the Materials Project"}, "values": {"sites": {"Sr1": {"Vzz_1e21_V_per_m2": -1.27, "asymmetry": 0.94, "Vzz_axis": "along b (towards a neighbouring Tl)", "isotope": "87Sr", "quadrupole_coupling_size_MHz": 9.34, "highest_NQR_line_MHz": 1.44}, "Sr2": {"Vzz_1e21_V_per_m2": -1.11, "asymmetry": 0.31, "Vzz_axis": "along a", "isotope": "87Sr", "quadrupole_coupling_size_MHz": 8.2, "highest_NQR_line_MHz": 1.36}, "Tl1": {"Vzz_1e21_V_per_m2": 9.05, "asymmetry": 0.92}, "Tl2": {"Vzz_1e21_V_per_m2": -8.9, "asymmetry": 0.71}, "Tl3": {"Vzz_1e21_V_per_m2": 21.5, "asymmetry": 0.09}}}, "ground_state": {"method": "r²SCAN", "program": "dft", "energy_above_hull_meV_per_atom": 22, "magnetic_order": "none"}, "notes_on_the_results": {"notes": ["At Tl1, Tl2 and Tl3, a coarser mesh of k-points may change the gradient by up to a quarter, or by 0.04 × 10²¹ V/m² where it is small.", "Where the asymmetry is near 1, Vzz's sign and axis say little."]}, "run_times": {"this_property": ["r²SCAN single point with electric field gradients, 2 runs (16 atoms): 27 s (400 k-points) and 28 s (192 k-points) on 16 vCPUs (AMD EPYC)."]}}